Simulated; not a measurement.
{"formula": "RbMnThS3", "space_group": "Cmcm", "property": "magnetic ground state among collinear orders", "method": {"name": "r²SCAN+rVV10", "program": "dft", "known_error": "On metals of V to Ni other than oxides and halides in our tests, it told rightly whether a magnet has a net moment or is an antiferromagnet in 82 of 96, made strong magnets' net moments 14% too large on average, and gave moments to 13 of 22 that have no magnetic order. Its competing phases and elements may have used any of our builds. Put on one zero, their energies agreed within 0.13 meV per atom in nine of ten, but about one magnetic run in fifty ended in another state."}, "notes": ["The moments are spins alone, and a site's is that within a sphere whose radius is about 0.4 of its atom's shortest bond.", "A label such as S1 counts that element's sites, in the structure's order.", "The values with spin–orbit coupling rest on a further run, with no atom moved and the spins started along c. All the others leave it out.", "Without a U, r²SCAN+rVV10 can turn an insulating sulfide or selenide with moments into a metal, as r²SCAN did GaV₄S₈ in our tests, though most such metals had no gap in HSE06 either.", "r²SCAN+rVV10 can give a metal moments that are too large, or that the real one lacks, and can choose the wrong order."], "caution": "Some of these results are doubtful; see the notes after them.", "values": {"magnetic_order": "ferromagnetic", "kind_of_order_is_decided_in_this_method": false, "net_moment_μB_per_formula_unit": 4.0, "magnetisation_T": 0.29, "site_moments_μB": {"Mn": 3.68, "Th": -0.07, "S1": 0.04}, "spin_polarisation_at_fermi_level_percent": -100, "whole_band_gap_of_the_insulating_spin_eV": 2.09, "with_spin_orbit": {"sizes_of_spin_moments_μB": {"Mn": 3.68}, "net_spin_moment_μB_per_formula_unit": 4.0}, "without_it_on_the_same_k_points": {"sizes_of_spin_moments_μB": {"Mn": 3.68}, "net_spin_moment_μB_per_formula_unit": 4.0}, "list_of_orders": [{"order": "spins opposed in none of the Mn–Mn pairs at 4.14 Å, none at 5.45 Å and all at 7.45 Å", "energy_meV_per_magnetic_atom": -0.1}, {"order": "parallel spins", "energy_meV_per_magnetic_atom": 0}, {"order": "spins opposed in none of the Mn–Mn pairs at 4.14 Å, half at 5.45 Å and none at 7.45 Å", "energy_meV_per_magnetic_atom": 45}, {"order": "spins opposed in none of the Mn–Mn pairs at 4.14 Å, half at 5.45 Å and half at 7.45 Å", "energy_meV_per_magnetic_atom": 45}, {"order": "spins opposed in all of the Mn–Mn pairs at 4.14 Å, all at 5.45 Å and half at 7.45 Å", "energy_meV_per_magnetic_atom": 119}]}, "structure": {"cell": {"a": 4.136, "b": 14.32, "c": 10.715}, "sites": [["Rb", "4c", 0, 0.2616, 0.25], ["Mn", "4c", 0, 0.534, 0.25], ["Th", "4a", 0, 0, 0], ["S", "4c", 0, 0.9445, 0.25], ["S", "8f", 0, 0.3753, 0.5643]], "relaxed_in": "r²SCAN+rVV10", "starting_structure": "a calculated one from the Open Quantum Materials Database"}, "ground_state": {"method": "r²SCAN+rVV10", "program": "dft", "energy_above_hull_meV_per_atom": 63}, "notes_on_the_results": {"notes": ["By their coarse meshes of k-points, the list's energies can be several meV off.", "The polarisation is averaged over about 0.1 eV, and is negative since it favours the minority spin.", "The magnetic order is undecided, since the lowest states are too close to rank with confidence. One of them has opposed spins and no net moment, and the values are for another.", "This is the lowest state found from ten collinear starts. The list's distances and energies, per Mn, are from rougher runs with fewer k-points, on the structure relaxed from parallel spins. With the full k-points, and relaxed only where that promised a gain, the best other state lies within 0.1 meV per Mn of it. The list leaves out further states, from +46 up.", "It is a half-metal, with its gap in the majority spin."]}}